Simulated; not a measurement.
{"formula": "MgV2O6", "space_group": "Pbcn", "property": "shifts of the vibrations at Γ with pressure", "method": {"name": "harmonic modes at Γ, from force constants by perturbation theory in r²SCAN, in cells with 2% less and more volume, with the shape and atoms relaxed", "program": "The DFT code, with our own scripts for the modes and their slopes", "known_error": "In our tests on 14 insulators without moments, half of 62 measured slopes, all under 10 cm⁻¹ per GPa, were met within 0.4, and nine in ten within 1.1."}, "notes": ["A Grüneisen parameter is −d ln ν/d ln V, and a slope is that times the frequency over the bulk modulus, both at zero pressure and 0 K.", "In our tests, two codes' Grüneisen parameters differed by up to 0.15 for lines above 170 cm⁻¹, and mostly by up to 0.4 for those from 90 to 150, and none under 90 was compared. For a line near 90 cm⁻¹ that pressure softens fast, they were −5.9 and −4.4.", "Polar modes are taken at their transverse frequencies.", "The remaining notes are on the crystal's structure and ground state.", "A real form can lie above another if it is made at high pressure or temperature. DFT can also misrank two forms, as r²SCAN puts rutile above anatase, and hcp Co above bcc.", "In our tests on thirteen oxides of pentavalent V, the gap in r²SCAN was from 13% narrower than the measured one to 30% wider, and more often wider."], "caution": "The crystal's structure or ground state is in some doubt; see the notes after the results.", "values": {"highest_mode_slope_cm-1_per_GPa": 3.9, "highest_mode_gruneisen_parameter": 0.6, "least_gruneisen_parameter_of_modes_from_50_cm-1": 0.15, "modes": [{"frequency_cm-1": 75, "symmetry": "Au", "allowed_in": "neither Raman nor infrared", "gruneisen_parameter": 7.1, "slope_cm-1_per_GPa": 3.6, "kinetic_energy_and_motion": "O 42%, V 41%, Mg 17%"}, {"frequency_cm-1": 81, "symmetry": "B3g", "allowed_in": "Raman", "gruneisen_parameter": 3.0, "slope_cm-1_per_GPa": 1.6, "kinetic_energy_and_motion": "V 61%, O 39%"}, {"frequency_cm-1": 95, "symmetry": "Ag", "allowed_in": "Raman", "gruneisen_parameter": 0.8, "slope_cm-1_per_GPa": 0.5, "kinetic_energy_and_motion": "V 58%, O 39%"}, {"frequency_cm-1": 139, "symmetry": "B3u", "allowed_in": "infrared", "gruneisen_parameter": 1.7, "slope_cm-1_per_GPa": 1.6, "kinetic_energy_and_motion": "V 42%, O 38%, Mg 20%"}, {"frequency_cm-1": 139, "symmetry": "B1g", "allowed_in": "Raman", "gruneisen_parameter": 4.7, "slope_cm-1_per_GPa": 4.4, "kinetic_energy_and_motion": "V 51%, O 48%"}, {"frequency_cm-1": 149, "symmetry": "B2u", "allowed_in": "infrared", "gruneisen_parameter": 2.3, "slope_cm-1_per_GPa": 2.3, "kinetic_energy_and_motion": "V 58%, Mg 21%, O 21%"}, {"frequency_cm-1": 153, "symmetry": "B2g", "allowed_in": "Raman", "gruneisen_parameter": 1.8, "slope_cm-1_per_GPa": 1.9, "kinetic_energy_and_motion": "V 56%, O 32%"}, {"frequency_cm-1": 163, "symmetry": "B3g", "allowed_in": "Raman", "gruneisen_parameter": 2.9, "slope_cm-1_per_GPa": 3.1, "kinetic_energy_and_motion": "V 60%, O 22%, Mg 18%"}, {"frequency_cm-1": 164, "symmetry": "B2g", "allowed_in": "Raman", "gruneisen_parameter": 1.0, "slope_cm-1_per_GPa": 1.1, "kinetic_energy_and_motion": "V 48%, O 45%"}, {"frequency_cm-1": 195, "symmetry": "B3g", "allowed_in": "Raman", "gruneisen_parameter": 0.99, "slope_cm-1_per_GPa": 1.3, "kinetic_energy_and_motion": "O 80%"}, {"frequency_cm-1": 197, "symmetry": "Ag", "allowed_in": "Raman", "gruneisen_parameter": 1.19, "slope_cm-1_per_GPa": 1.6, "kinetic_energy_and_motion": "O 54%, Mg 27%, V 20%"}, {"frequency_cm-1": 200, "symmetry": "B1g", "allowed_in": "Raman", "gruneisen_parameter": 2.16, "slope_cm-1_per_GPa": 2.9, "kinetic_energy_and_motion": "V 42%, O 34%, Mg 24%"}, {"frequency_cm-1": 200, "symmetry": "B1u", "allowed_in": "infrared", "gruneisen_parameter": 1.89, "slope_cm-1_per_GPa": 2.5, "kinetic_energy_and_motion": "O 71%, V 22%"}, {"frequency_cm-1": 203, "symmetry": "B2u", "allowed_in": "infrared", "gruneisen_parameter": 1.88, "slope_cm-1_per_GPa": 2.6, "kinetic_energy_and_motion": "O 69%, V 24%"}, {"frequency_cm-1": 219, "symmetry": "B3u", "allowed_in": "infrared", "gruneisen_parameter": 1.62, "slope_cm-1_per_GPa": 2.4, "kinetic_energy_and_motion": "O 61%, Mg 28%"}, {"frequency_cm-1": 221, "symmetry": "B1u", "allowed_in": "infrared", "gruneisen_parameter": 1.02, "slope_cm-1_per_GPa": 1.5, "kinetic_energy_and_motion": "V 43%, O 31%, Mg 26%"}, {"frequency_cm-1": 222, "symmetry": "B3u", "allowed_in": "infrared", "gruneisen_parameter": 1.41, "slope_cm-1_per_GPa": 2.1, "kinetic_energy_and_motion": "O 71%, V 20%"}, {"frequency_cm-1": 225, "symmetry": "B1g", "allowed_in": "Raman", "gruneisen_parameter": 0.74, "slope_cm-1_per_GPa": 1.1, "kinetic_energy_and_motion": "O 41%, V 35%, Mg 24%"}, {"frequency_cm-1": 225, "symmetry": "Au", "allowed_in": "neither Raman nor infrared", "gruneisen_parameter": 1.62, "slope_cm-1_per_GPa": 2.5, "kinetic_energy_and_motion": "V 36%, Mg 36%, O 28%"}, {"frequency_cm-1": 234, "symmetry": "Au", "allowed_in": "neither Raman nor infrared", "gruneisen_parameter": 1.69, "slope_cm-1_per_GPa": 2.7, "kinetic_energy_and_motion": "V 49%, O 46%"}, {"frequency_cm-1": 235, "symmetry": "B1u", "allowed_in": "infrared", "gruneisen_parameter": 1.0, "slope_cm-1_per_GPa": 1.6, "kinetic_energy_and_motion": "O 66%, V 27%"}, {"frequency_cm-1": 243, "symmetry": "Ag", "allowed_in": "Raman", "gruneisen_parameter": 1.39, "slope_cm-1_per_GPa": 2.3, "kinetic_energy_and_motion": "O 65%, V 33%"}, {"frequency_cm-1": 248, "symmetry": "B2g", "allowed_in": "Raman", "gruneisen_parameter": 1.18, "slope_cm-1_per_GPa": 2.0, "kinetic_energy_and_motion": "O 62%, V 24%"}, {"frequency_cm-1": 257, "symmetry": "B3g", "allowed_in": "Raman", "gruneisen_parameter": 1.13, "slope_cm-1_per_GPa": 1.9, "kinetic_energy_and_motion": "O 48%, V 29%, Mg 23%"}, {"frequency_cm-1": 259, "symmetry": "B1u", "allowed_in": "infrared", "gruneisen_parameter": 0.35, "slope_cm-1_per_GPa": 0.6, "kinetic_energy_and_motion": "O 67%, Mg 18%, V 15%"}, {"frequency_cm-1": 263, "symmetry": "B1g", "allowed_in": "Raman", "gruneisen_parameter": 0.95, "slope_cm-1_per_GPa": 1.7, "kinetic_energy_and_motion": "Mg 50%, O 39%"}, {"frequency_cm-1": 264, "symmetry": "B2u", "allowed_in": "infrared", "gruneisen_parameter": 1.5, "slope_cm-1_per_GPa": 2.7, "kinetic_energy_and_motion": "O 57%, V 27%, Mg 16%"}, {"frequency_cm-1": 266, "symmetry": "Ag", "allowed_in": "Raman", "gruneisen_parameter": 1.06, "slope_cm-1_per_GPa": 1.9, "kinetic_energy_and_motion": "O 53%, V 33%"}, {"frequency_cm-1": 269, "symmetry": "B3g", "allowed_in": "Raman", "gruneisen_parameter": 0.84, "slope_cm-1_per_GPa": 1.5, "kinetic_energy_and_motion": "Mg 52%, O 34%"}, {"frequency_cm-1": 285, "symmetry": "B2g", "allowed_in": "Raman", "gruneisen_parameter": 2.29, "slope_cm-1_per_GPa": 4.4, "kinetic_energy_and_motion": "O 47%, Mg 32%, V 21%"}, {"frequency_cm-1": 288, "symmetry": "B3u", "allowed_in": "infrared", "gruneisen_parameter": 1.49, "slope_cm-1_per_GPa": 2.9, "kinetic_energy_and_motion": "Mg 46%, O 44%"}, {"frequency_cm-1": 290, "symmetry": "B2u", "allowed_in": "infrared", "gruneisen_parameter": 1.26, "slope_cm-1_per_GPa": 2.5, "kinetic_energy_and_motion": "O 52%, V 25%, Mg 22%"}, {"frequency_cm-1": 295, "symmetry": "Au", "allowed_in": "neither Raman nor infrared", "gruneisen_parameter": 1.9, "slope_cm-1_per_GPa": 3.8, "kinetic_energy_and_motion": "O 35%, V 33%, Mg 32%"}, {"frequency_cm-1": 297, "symmetry": "Ag", "allowed_in": "Raman", "gruneisen_parameter": 1.54, "slope_cm-1_per_GPa": 3.1, "kinetic_energy_and_motion": "O 52%, Mg 38%"}, {"frequency_cm-1": 301, "symmetry": "B1u", "allowed_in": "infrared", "gruneisen_parameter": 0.66, "slope_cm-1_per_GPa": 1.3, "kinetic_energy_and_motion": "O 69%, V 30%"}, {"frequency_cm-1": 307, "symmetry": "B2g", "allowed_in": "Raman", "gruneisen_parameter": 1.95, "slope_cm-1_per_GPa": 4.0, "kinetic_energy_and_motion": "O 47%, V 34%, Mg 19%"}, {"frequency_cm-1": 312, "symmetry": "B2u", "allowed_in": "infrared", "gruneisen_parameter": 1.13, "slope_cm-1_per_GPa": 2.4, "kinetic_energy_and_motion": "O 73%, Mg 19%"}, {"frequency_cm-1": 313, "symmetry": "B3g", "allowed_in": "Raman", "gruneisen_parameter": 0.45, "slope_cm-1_per_GPa": 0.9, "kinetic_energy_and_motion": "O 92%"}, {"frequency_cm-1": 316, "symmetry": "B1g", "allowed_in": "Raman", "gruneisen_parameter": 0.96, "slope_cm-1_per_GPa": 2.0, "kinetic_energy_and_motion": "O 62%, Mg 22%, V 16%"}, {"frequency_cm-1": 316, "symmetry": "B1u", "allowed_in": "infrared", "gruneisen_parameter": 1.09, "slope_cm-1_per_GPa": 2.3, "kinetic_energy_and_motion": "O 48%, Mg 39%"}, {"frequency_cm-1": 320, "symmetry": "B3u", "allowed_in": "infrared", "gruneisen_parameter": 0.76, "slope_cm-1_per_GPa": 1.6, "kinetic_energy_and_motion": "V 59%, O 30%"}, {"frequency_cm-1": 323, "symmetry": "Ag", "allowed_in": "Raman", "gruneisen_parameter": 1.51, "slope_cm-1_per_GPa": 3.3, "kinetic_energy_and_motion": "O 60%, V 40%"}, {"frequency_cm-1": 324, "symmetry": "B1g", "allowed_in": "Raman", "gruneisen_parameter": 0.94, "slope_cm-1_per_GPa": 2.0, "kinetic_energy_and_motion": "O 71%, V 18%"}, {"frequency_cm-1": 333, "symmetry": "Ag", "allowed_in": "Raman", "gruneisen_parameter": 0.79, "slope_cm-1_per_GPa": 1.8, "kinetic_energy_and_motion": "O 66%, V 29%"}, {"frequency_cm-1": 334, "symmetry": "Au", "allowed_in": "neither Raman nor infrared", "gruneisen_parameter": 0.61, "slope_cm-1_per_GPa": 1.4, "kinetic_energy_and_motion": "O 97%"}, {"frequency_cm-1": 338, "symmetry": "Au", "allowed_in": "neither Raman nor infrared", "gruneisen_parameter": 0.86, "slope_cm-1_per_GPa": 2.0, "kinetic_energy_and_motion": "O 69%, V 25%"}, {"frequency_cm-1": 347, "symmetry": "B3u", "allowed_in": "infrared", "gruneisen_parameter": 0.94, "slope_cm-1_per_GPa": 2.2, "kinetic_energy_and_motion": "O 55%, Mg 25%, V 19%"}, {"frequency_cm-1": 349, "symmetry": "B2g", "allowed_in": "Raman", "gruneisen_parameter": 0.85, "slope_cm-1_per_GPa": 2.0, "kinetic_energy_and_motion": "O 87%"}, {"frequency_cm-1": 351, "symmetry": "B1u", "allowed_in": "infrared", "gruneisen_parameter": 0.5, "slope_cm-1_per_GPa": 1.2, "kinetic_energy_and_motion": "O 78%"}, {"frequency_cm-1": 353, "symmetry": "B2g", "allowed_in": "Raman", "gruneisen_parameter": 0.87, "slope_cm-1_per_GPa": 2.1, "kinetic_energy_and_motion": "O 69%, V 20%"}, {"frequency_cm-1": 358, "symmetry": "B3g", "allowed_in": "Raman", "gruneisen_parameter": 2.21, "slope_cm-1_per_GPa": 5.3, "kinetic_energy_and_motion": "Mg 59%, O 31%"}, {"frequency_cm-1": 363, "symmetry": "B1g", "allowed_in": "Raman", "gruneisen_parameter": 0.45, "slope_cm-1_per_GPa": 1.1, "kinetic_energy_and_motion": "O 54%, V 30%, Mg 17%"}, {"frequency_cm-1": 368, "symmetry": "Ag", "allowed_in": "Raman", "gruneisen_parameter": 0.91, "slope_cm-1_per_GPa": 2.3, "kinetic_energy_and_motion": "O 90%"}, {"frequency_cm-1": 377, "symmetry": "Au", "allowed_in": "neither Raman nor infrared", "gruneisen_parameter": 0.39, "slope_cm-1_per_GPa": 1.0, "kinetic_energy_and_motion": "O 72%, V 28%"}, {"frequency_cm-1": 379, "symmetry": "B3u", "allowed_in": "infrared", "gruneisen_parameter": 1.78, "slope_cm-1_per_GPa": 4.5, "kinetic_energy_and_motion": "O 63%, Mg 36%"}, {"frequency_cm-1": 393, "symmetry": "B1u", "allowed_in": "infrared", "gruneisen_parameter": 1.54, "slope_cm-1_per_GPa": 4.1, "kinetic_energy_and_motion": "O 54%, V 24%, Mg 21%"}, {"frequency_cm-1": 394, "symmetry": "Au", "allowed_in": "neither Raman nor infrared", "gruneisen_parameter": 1.31, "slope_cm-1_per_GPa": 3.5, "kinetic_energy_and_motion": "O 80%, V 20%"}, {"frequency_cm-1": 398, "symmetry": "B1g", "allowed_in": "Raman", "gruneisen_parameter": 1.76, "slope_cm-1_per_GPa": 4.7, "kinetic_energy_and_motion": "O 73%, V 17%"}, {"frequency_cm-1": 401, "symmetry": "B3g", "allowed_in": "Raman", "gruneisen_parameter": 1.06, "slope_cm-1_per_GPa": 2.9, "kinetic_energy_and_motion": "O 71%, V 22%"}, {"frequency_cm-1": 410, "symmetry": "B2u", "allowed_in": "infrared", "gruneisen_parameter": 0.42, "slope_cm-1_per_GPa": 1.2, "kinetic_energy_and_motion": "O 74%, V 24%"}, {"frequency_cm-1": 411, "symmetry": "B1g", "allowed_in": "Raman", "gruneisen_parameter": 1.18, "slope_cm-1_per_GPa": 3.3, "kinetic_energy_and_motion": "O 56%, Mg 31%"}, {"frequency_cm-1": 417, "symmetry": "B2u", "allowed_in": "infrared", "gruneisen_parameter": 1.62, "slope_cm-1_per_GPa": 4.5, "kinetic_energy_and_motion": "O 95%"}, {"frequency_cm-1": 422, "symmetry": "Ag", "allowed_in": "Raman", "gruneisen_parameter": 0.95, "slope_cm-1_per_GPa": 2.7, "kinetic_energy_and_motion": "O 90%"}, {"frequency_cm-1": 425, "symmetry": "B3u", "allowed_in": "infrared", "gruneisen_parameter": 0.31, "slope_cm-1_per_GPa": 0.9, "kinetic_energy_and_motion": "O 90%"}, {"frequency_cm-1": 426, "symmetry": "B3g", "allowed_in": "Raman", "gruneisen_parameter": 1.64, "slope_cm-1_per_GPa": 4.7, "kinetic_energy_and_motion": "O 72%, Mg 26%"}, {"frequency_cm-1": 433, "symmetry": "B2g", "allowed_in": "Raman", "gruneisen_parameter": 0.39, "slope_cm-1_per_GPa": 1.1, "kinetic_energy_and_motion": "O 93%"}, {"frequency_cm-1": 455, "symmetry": "B1u", "allowed_in": "infrared", "gruneisen_parameter": 0.98, "slope_cm-1_per_GPa": 3.0, "kinetic_energy_and_motion": "O 64%, Mg 32%"}, {"frequency_cm-1": 460, "symmetry": "B1g", "allowed_in": "Raman", "gruneisen_parameter": 1.26, "slope_cm-1_per_GPa": 3.9, "kinetic_energy_and_motion": "O 93%"}, {"frequency_cm-1": 464, "symmetry": "Au", "allowed_in": "neither Raman nor infrared", "gruneisen_parameter": 1.13, "slope_cm-1_per_GPa": 3.5, "kinetic_energy_and_motion": "O 97%"}, {"frequency_cm-1": 466, "symmetry": "B3g", "allowed_in": "Raman", "gruneisen_parameter": 0.69, "slope_cm-1_per_GPa": 2.2, "kinetic_energy_and_motion": "O 91%"}, {"frequency_cm-1": 466, "symmetry": "B2u", "allowed_in": "infrared", "gruneisen_parameter": 0.74, "slope_cm-1_per_GPa": 2.3, "kinetic_energy_and_motion": "O 98%"}, {"frequency_cm-1": 471, "symmetry": "B3u", "allowed_in": "infrared", "gruneisen_parameter": 1.47, "slope_cm-1_per_GPa": 4.7, "kinetic_energy_and_motion": "O 82%"}, {"frequency_cm-1": 477, "symmetry": "B2g", "allowed_in": "Raman", "gruneisen_parameter": 1.19, "slope_cm-1_per_GPa": 3.8, "kinetic_energy_and_motion": "O 86%"}, {"frequency_cm-1": 487, "symmetry": "Ag", "allowed_in": "Raman", "gruneisen_parameter": 1.66, "slope_cm-1_per_GPa": 5.4, "kinetic_energy_and_motion": "O 93%"}, {"frequency_cm-1": 495, "symmetry": "B2g", "allowed_in": "Raman", "gruneisen_parameter": 1.2, "slope_cm-1_per_GPa": 4.0, "kinetic_energy_and_motion": "O 92%"}, {"frequency_cm-1": 499, "symmetry": "B3g", "allowed_in": "Raman", "gruneisen_parameter": 1.03, "slope_cm-1_per_GPa": 3.5, "kinetic_energy_and_motion": "O 63%, V 37%"}, {"frequency_cm-1": 499, "symmetry": "B3u", "allowed_in": "infrared", "gruneisen_parameter": 1.37, "slope_cm-1_per_GPa": 4.6, "kinetic_energy_and_motion": "O 90%"}, {"frequency_cm-1": 504, "symmetry": "B2u", "allowed_in": "infrared", "gruneisen_parameter": 0.97, "slope_cm-1_per_GPa": 3.3, "kinetic_energy_and_motion": "O 61%, V 39%"}, {"frequency_cm-1": 517, "symmetry": "B1u", "allowed_in": "infrared", "gruneisen_parameter": 1.72, "slope_cm-1_per_GPa": 6.0, "kinetic_energy_and_motion": "O 76%, Mg 20%"}, {"frequency_cm-1": 519, "symmetry": "B1g", "allowed_in": "Raman", "gruneisen_parameter": 1.67, "slope_cm-1_per_GPa": 5.8, "kinetic_energy_and_motion": "O 82%"}, {"frequency_cm-1": 535, "symmetry": "Au", "allowed_in": "neither Raman nor infrared", "gruneisen_parameter": 1.43, "slope_cm-1_per_GPa": 5.1, "kinetic_energy_and_motion": "O 88%"}, {"frequency_cm-1": 604, "symmetry": "B1u", "allowed_in": "infrared", "gruneisen_parameter": 0.23, "slope_cm-1_per_GPa": 0.9, "kinetic_energy_and_motion": "O 86%; stretches V–O"}, {"frequency_cm-1": 606, "symmetry": "Ag", "allowed_in": "Raman", "gruneisen_parameter": 0.15, "slope_cm-1_per_GPa": 0.6, "kinetic_energy_and_motion": "O 90%; stretches V–O"}, {"frequency_cm-1": 615, "symmetry": "Au", "allowed_in": "neither Raman nor infrared", "gruneisen_parameter": 0.51, "slope_cm-1_per_GPa": 2.1, "kinetic_energy_and_motion": "O 80%, V 20%; stretches V–O"}, {"frequency_cm-1": 617, "symmetry": "B1g", "allowed_in": "Raman", "gruneisen_parameter": 0.5, "slope_cm-1_per_GPa": 2.1, "kinetic_energy_and_motion": "O 79%, V 21%; stretches V–O"}, {"frequency_cm-1": 645, "symmetry": "B3g", "allowed_in": "Raman", "gruneisen_parameter": 1.04, "slope_cm-1_per_GPa": 4.5, "kinetic_energy_and_motion": "O 95%; stretches V–O"}, {"frequency_cm-1": 651, "symmetry": "B2u", "allowed_in": "infrared", "gruneisen_parameter": 1.03, "slope_cm-1_per_GPa": 4.5, "kinetic_energy_and_motion": "O 96%; stretches V–O"}, {"frequency_cm-1": 668, "symmetry": "B3u", "allowed_in": "infrared", "gruneisen_parameter": 0.32, "slope_cm-1_per_GPa": 1.4, "kinetic_energy_and_motion": "O 75%, V 25%; stretches V–O"}, {"frequency_cm-1": 713, "symmetry": "B1u", "allowed_in": "infrared", "gruneisen_parameter": 0.43, "slope_cm-1_per_GPa": 2.1, "kinetic_energy_and_motion": "O 70%, V 29%; stretches V–O"}, {"frequency_cm-1": 720, "symmetry": "B2g", "allowed_in": "Raman", "gruneisen_parameter": 0.45, "slope_cm-1_per_GPa": 2.2, "kinetic_energy_and_motion": "O 80%, V 19%; stretches V–O"}, {"frequency_cm-1": 745, "symmetry": "Ag", "allowed_in": "Raman", "gruneisen_parameter": 0.38, "slope_cm-1_per_GPa": 1.9, "kinetic_energy_and_motion": "O 71%, V 29%; stretches V–O"}, {"frequency_cm-1": 753, "symmetry": "Au", "allowed_in": "neither Raman nor infrared", "gruneisen_parameter": 0.64, "slope_cm-1_per_GPa": 3.2, "kinetic_energy_and_motion": "O 79%, V 21%; stretches V–O"}, {"frequency_cm-1": 765, "symmetry": "B1g", "allowed_in": "Raman", "gruneisen_parameter": 0.56, "slope_cm-1_per_GPa": 2.9, "kinetic_energy_and_motion": "O 82%, V 17%; stretches V–O"}, {"frequency_cm-1": 785, "symmetry": "B3u", "allowed_in": "infrared", "gruneisen_parameter": 0.59, "slope_cm-1_per_GPa": 3.1, "kinetic_energy_and_motion": "O 71%, V 26%; stretches V–O"}, {"frequency_cm-1": 795, "symmetry": "B2u", "allowed_in": "infrared", "gruneisen_parameter": 0.37, "slope_cm-1_per_GPa": 1.9, "kinetic_energy_and_motion": "O 76%, V 24%; stretches V–O"}, {"frequency_cm-1": 797, "symmetry": "B3g", "allowed_in": "Raman", "gruneisen_parameter": 0.32, "slope_cm-1_per_GPa": 1.7, "kinetic_energy_and_motion": "O 79%, V 20%; stretches V–O"}, {"frequency_cm-1": 853, "symmetry": "Au", "allowed_in": "neither Raman nor infrared", "gruneisen_parameter": 0.55, "slope_cm-1_per_GPa": 3.1, "kinetic_energy_and_motion": "O 88%; stretches V–O"}, {"frequency_cm-1": 855, "symmetry": "B2u", "allowed_in": "infrared", "gruneisen_parameter": 0.59, "slope_cm-1_per_GPa": 3.4, "kinetic_energy_and_motion": "O 85%, V 15%; stretches V–O"}, {"frequency_cm-1": 871, "symmetry": "B1g", "allowed_in": "Raman", "gruneisen_parameter": 0.64, "slope_cm-1_per_GPa": 3.7, "kinetic_energy_and_motion": "O 87%; stretches V–O"}, {"frequency_cm-1": 876, "symmetry": "B3g", "allowed_in": "Raman", "gruneisen_parameter": 0.68, "slope_cm-1_per_GPa": 4.0, "kinetic_energy_and_motion": "O 83%, V 17%; stretches V–O"}, {"frequency_cm-1": 878, "symmetry": "B2g", "allowed_in": "Raman", "gruneisen_parameter": 0.42, "slope_cm-1_per_GPa": 2.5, "kinetic_energy_and_motion": "O 83%, V 16%; stretches V–O"}, {"frequency_cm-1": 887, "symmetry": "B3u", "allowed_in": "infrared", "gruneisen_parameter": 0.53, "slope_cm-1_per_GPa": 3.1, "kinetic_energy_and_motion": "O 87%; stretches V–O"}, {"frequency_cm-1": 934, "symmetry": "B1u", "allowed_in": "infrared", "gruneisen_parameter": 0.57, "slope_cm-1_per_GPa": 3.6, "kinetic_energy_and_motion": "O 75%, V 24%; stretches V–O"}, {"frequency_cm-1": 954, "symmetry": "Ag", "allowed_in": "Raman", "gruneisen_parameter": 0.6, "slope_cm-1_per_GPa": 3.8, "kinetic_energy_and_motion": "O 78%, V 22%; stretches V–O"}, {"frequency_cm-1": 957, "symmetry": "B2g", "allowed_in": "Raman", "gruneisen_parameter": 0.6, "slope_cm-1_per_GPa": 3.9, "kinetic_energy_and_motion": "O 76%, V 24%; stretches V–O"}], "bulk_modulus_GPa": 149, "percent_change_of_axes_for_1_percent_of_volume": {"a": 0.3, "b": 0.43, "c": 0.27}}, "structure": {"cell": {"a": 13.548, "b": 5.57, "c": 4.8}, "sites": [["Mg", "4c", 0, 0.1825, 0.25], ["V", "8d", 0.1624, 0.3154, 0.7452], ["O", "8d", 0.0837, 0.1219, 0.6022], ["O", "8d", 0.0986, 0.401, 0.0476], ["O", "8d", 0.2464, 0.3617, 0.4021]], "relaxed_in": "r²SCAN", "starting_structure": "a calculated one from the Materials Project"}, "ground_state": {"method": "r²SCAN", "program": "dft", "energy_above_hull_meV_per_atom": 21, "magnetic_order": "none"}, "notes_on_the_results": {"notes": ["A separate calculation of its harmonic spectrum, by frozen waves, found no imaginary mode at its own wavevectors.", "The remaining notes are on the crystal's structure and ground state.", "The crystal lies 21 meV per atom above another structure of this formula, one built by analogy with a form of NiV₂O₆, in space group C2/c.", "Another structure of this formula, a measured one (COD 1522587) in space group C2/m, lies 8 meV per atom below the crystal."]}, "run_times": {"this_property": ["r²SCAN relaxation in a fixed cell, 6 runs (36 atoms, 100 k-points): from 15 s (2 steps) to 43 s (6 steps) on 16 vCPUs (AMD EPYC), summing to 3.0 min.", "r²SCAN DFPT Γ-point phonons with their ground state, 3 runs (36 atoms, 40 k-points): 90 to 98 s each on 16 vCPUs (AMD EPYC), summing to 4.7 min.", "Together these used 2.0 vCPU-hours."]}}